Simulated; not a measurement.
{"formula": "Ag2ZnSiO4", "space_group": "I-4", "property": "Raman spectrum", "method": {"name": "harmonic modes at Γ, from force constants, Born charges and Raman tensors by perturbation theory in r²SCAN, with Placzek's formula for a powder's areas at 532 nm and 300 K, off resonance", "program": "The DFT code, with our own scripts for the modes, their symmetries and their areas", "known_error": "In our tests on 40 insulators, half of 110 measured Raman lines were met within 1.4%, and nine in ten within 7%; the line of largest area was the one that is measured strongest in 8 of 10 crystals (whose spectra we took from memory), and no efficiency was set against a measured one."}, "notes": ["Strongest means of largest area. Widths aren't calculated, and a narrow line may stand taller.", "Only a few kinds of bond are examined in naming a mode's motion, so it may also stretch others.", "Stability away from Γ wasn't calculated.", "The remaining notes are on the crystal's structure and ground state.", "r²SCAN puts Cu's and Ag's filled d levels too high, so such a compound's gap is typically 0.8 to 1.5 eV too narrow, and can close."], "caution": "Some of these results are doubtful; see the notes after them.", "values": {"lines_allowed_by_symmetry": 15, "strongest_line_cm-1": 854, "strongest_line_percent_of_area": 69, "strongest_line_efficiency_1e-9_per_cm_per_sr": 170, "total_efficiency_1e-9_per_cm_per_sr": 250, "lines": [{"frequency_cm-1": 47, "symmetry": "E", "area_percent_of_strongest": null, "kinetic_energy_and_motion": "Ag 84%"}, {"frequency_cm-1": 47, "symmetry": "B", "area_percent_of_strongest": null, "kinetic_energy_and_motion": "Ag 86%"}, {"frequency_cm-1": 75, "symmetry": "B", "area_percent_of_strongest": 15, "kinetic_energy_and_motion": "Ag 54%, Zn 26%"}, {"frequency_cm-1": 130, "symmetry": "E", "area_percent_of_strongest": 4, "kinetic_energy_and_motion": "Ag 41%, Zn 40%"}, {"frequency_cm-1": 200, "symmetry": "E", "area_percent_of_strongest": "<1", "kinetic_energy_and_motion": "O 67%"}, {"frequency_cm-1": 235, "symmetry": "B", "area_percent_of_strongest": "<1", "kinetic_energy_and_motion": "O 47%, Zn 45%"}, {"frequency_cm-1": 296, "symmetry": "E", "area_percent_of_strongest": "<1", "kinetic_energy_and_motion": "O 62%, Zn 22%"}, {"frequency_cm-1": 354, "symmetry": "A", "area_percent_of_strongest": 3, "kinetic_energy_and_motion": "O 100%; bends SiO₄ groups"}, {"frequency_cm-1": 420, "symmetry": "A", "area_percent_of_strongest": 17, "kinetic_energy_and_motion": "O 100%; turns SiO₄ groups"}, {"frequency_cm-1": 442, "symmetry": "B", "area_percent_of_strongest": "<1", "kinetic_energy_and_motion": "O 78%, Si 22%; bends SiO₄ groups"}, {"frequency_cm-1": 480, "symmetry": "B", "area_percent_of_strongest": 1, "kinetic_energy_and_motion": "O 77%, Si 15%; bends SiO₄ groups"}, {"frequency_cm-1": 519, "symmetry": "E", "area_percent_of_strongest": 1, "kinetic_energy_and_motion": "O 69%, Si 26%; bends SiO₄ groups"}, {"frequency_cm-1": 854, "symmetry": "A", "area_percent_of_strongest": 100, "kinetic_energy_and_motion": "O 100%; stretches Si–O symmetrically"}, {"frequency_cm-1": 870, "symmetry": "B", "area_percent_of_strongest": 2, "kinetic_energy_and_motion": "O 60%, Si 40%; stretches Si–O antisymmetrically"}, {"frequency_cm-1": 885, "symmetry": "E", "area_percent_of_strongest": "<1", "kinetic_energy_and_motion": "O 60%, Si 39%; stretches Si–O antisymmetrically"}], "optical_modes_by_where_symmetry_allows_them": {"Raman": "3A", "Raman and infrared": "6B + 6E"}, "mean_electronic_permittivity": 4.09}, "structure": {"cell": {"a": 4.996, "c": 8.272}, "sites": [["Ag", "2a", 0, 0, 0], ["Ag", "2c", 0, 0.5, 0.25], ["Zn", "2b", 0, 0, 0.5], ["Si", "2d", 0, 0.5, 0.75], ["O", "8g", 0.1519, 0.2773, 0.6376]], "relaxed_in": "r²SCAN", "starting_structure": "a calculated one from the Alexandria database"}, "ground_state": {"method": "r²SCAN", "program": "dft", "energy_above_hull_meV_per_atom": 14, "magnetic_order": "none"}, "notes_on_the_results": {"notes": ["Its lines under 50 cm⁻¹ aren't counted among the strongest, in the shares or in the efficiencies. They lie close to the laser's own line, and their areas go nearly as the inverse square of an unsure frequency. As calculated, and in percent of the strongest line above 50 cm⁻¹, those areas are 8 at 47 and 7 at 47 cm⁻¹.", "In the vibration at 854 cm⁻¹, with the largest move of an atom taken as 0.1 Å, the first-order changes of length include +0.10 Å for Si–O (1.64 Å long), −0.07 Å for Zn–O (1.95 Å long) and −0.04 to −0.02 Å for Ag–O (2.36 to 2.41 Å long, and changing most at 2.41).", "For the three strongest lines above 50 cm⁻¹, the sites with at least 15% of the kinetic energy are: O (100%) in the A line at 854 cm⁻¹; O (100%) in the A line at 420 cm⁻¹; Ag1 (53%) and Zn (26%) in the B line at 75 cm⁻¹. An element's sites are numbered in the structure's order.", "With a least direct gap of only 1.26 eV in r²SCAN, the Raman strengths are rough, and in our test a gap of 1.2 eV gave ZnO the wrong strongest line. They grow fast as a gap narrows, so any error in the gap shows in them, and a laser of 2.33 eV that is near the real gap, or above it, gives other strengths, by resonance.", "Polar modes are given at their transverse frequencies, with only the Raman area that is scattered within about 15 cm⁻¹ of those. Their longitudinal and oblique waves scatter at other frequencies, up to 947 cm⁻¹, and are left out of the lines, the total and the shares."]}, "run_times": {"this_property": ["r²SCAN DFPT Γ-point phonons, permittivity and Born charges with their ground state (8 atoms, 245 k-points, further k-points of its own for the field's response): 46 s on 16 vCPUs (AMD EPYC).", "r²SCAN DFPT Raman tensors and χ⁽²⁾ with their ground state (8 atoms, 5×5×5 k-mesh, 7×7×7 k-mesh for the density and further k-points of its own for the field's response): 1.9 min on 16 vCPUs (AMD EPYC).", "Together these used 42 vCPU-minutes."]}}